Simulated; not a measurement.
{"formula": "AgSbOS", "space_group": "Pbcm", "property": "Mössbauer parameters", "of": {"nucleus": "121Sb"}, "method": {"name": "r²SCAN", "program": "dft", "known_error": "In our tests its isomer shifts missed 16 measured ones by 0.5 mm/s on average, and its quadrupole couplings missed 83 measured ones of various elements, three of them Sb's, by 10% in the median."}, "notes": ["The parameters are for atoms at rest. Velocities are for the γ ray of 37.13 keV. The coupling is eQVzz, for the ground level's tabulated quadrupole moment Q of −543 mb (Stone, IAEA, INDC(NDS)-0833, 2021). A site's number counts its element's sites in the structure's order.", "The isomer shift is against InSb, from the density at the nucleus by a straight line that is fitted to the measured shifts of 16 sites. In our tests that line put InSb itself at +0.47 mm/s, and not at zero. How well it ranks similar crystals hasn't been tested.", "Spin–orbit coupling is left out, which can move the gradients at and beside Sb. In our tests it moved some heavy elements' by next to nothing, and Bi's in Bi₂Se₃ by over half.", "The remaining notes are on the crystal's structure and ground state.", "r²SCAN puts Cu's and Ag's filled d levels too high, so such a compound's gap is typically 0.6 to 1.1 eV too narrow, and can close."], "structure": {"cell": {"a": 9.88, "b": 5.742, "c": 10.704}, "sites": [["Ag", "8e", 0.0287, 0.1197, 0.1164], ["Sb", "4c", 0.4006, 0.25, 0], ["Sb", "4d", 0.3355, 0.818, 0.25], ["O", "8e", 0.4686, 0.5618, 0.6123], ["S", "4c", 0.8254, 0.25, 0], ["S", "4d", 0.2293, 0.2035, 0.25]], "relaxed_in": "r²SCAN", "starting_structure": "a calculated one from the Open Quantum Materials Database"}, "values": {"sites": {"Sb1": {"isomer_shift_mm_per_s": -6.57, "quadrupole_coupling_mm_per_s": 10.83, "Vzz_1e21_V_per_m2": -24.7, "asymmetry": 0.44, "Vzz_axis": "along a"}, "Sb2": {"isomer_shift_mm_per_s": -5.54, "quadrupole_coupling_mm_per_s": 15.03, "Vzz_1e21_V_per_m2": -34.3, "asymmetry": 0.14, "Vzz_axis": "along b"}}, "mean_isomer_shift_mm_per_s": -6.06}, "ground_state": {"method": "r²SCAN", "program": "dft", "energy_above_hull_meV_per_atom": 47, "magnetic_order": "none"}, "notes_on_the_results": {"notes": ["By Löwdin's projections, Sb1's valence shell holds 1.80 s and 1.85 p electrons, of which the p orbital along the axis of Vzz holds 0.76 electrons, and the two across it 0.55 each on average; Sb2's valence shell holds 1.80 s and 2.07 p electrons, of which the p orbital along the axis of Vzz holds 0.88 electrons, and the two across it 0.59 each on average. These counts move charge from anions to cations, so they compare only between sites with like neighbours, and to about 0.03 electron. In our tests such counts followed large changes of a gradient, but not always those of about 10%. In a few test crystals an s electron was worth about −19 mm/s of shift, and a p electron +1."]}, "run_times": {"this_property": ["r²SCAN single point with electric field gradients (32 atoms, 72 k-points): 14 s on 16 vCPUs (AMD EPYC).", "r²SCAN single point (32 atoms, 72 k-points): 25 s on 16 vCPUs (AMD EPYC).", "Together these used 10 vCPU-minutes."]}}